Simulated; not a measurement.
{"formula": "Ba2MnPoO6", "space_group": "Fm-3m", "property": "orbital make-up of the electronic states", "method": {"name": "r²SCAN+U (U = 1.7 eV on Mn), with Löwdin's projections of the states", "program": "our DFT code", "known_error": "In our tests on eleven compounds of Cr to Ni, VASP's U, which acts on other orbitals than our DFT code's, gave the d states 1 to 9 points more of the valence edge, in one made the lowest empty state another band's, and moved the d states' centre up by up to 0.4 eV and the anion's p down by up to 0.6 in the five where those were compared, while another choice of orbitals often changes a share by 10 to 60% of itself."}, "notes": ["Our DFT code projects the states on free atoms' orbitals, made orthogonal by Löwdin's method, and our own script averages over energy, so counts and shares are approximate.", "A shell's centre is the mean energy of the middle 80% of its filled states, over all its element's atoms, and its marks are the means around their 10% and 90% points. Its count includes its share of the bonds, so a formally empty shell has one too.", "What a shell has below the lowest energy that is counted, as in the 2s bands of N, O and F, is left out, so its count can be short.", "Energies are from the valence-band top, and states are counted down to −12 eV, or −17 for Ba 5p. A shell may have gaps between its marks, so its centre is a mean and needn't be a level. Weight in a distant band can pull a mark far out, and the centre too.", "The U lowers the filled states of the shell that it acts on and raises the empty ones, so these figures depend on its size.", "The shares of the highest filled and the lowest empty state are means over any states that are degenerate with them. Those within 0.3 eV can differ, since a flatter band nearby can outweigh that state.", "The rest of the states lies in shells that aren't named, such as most elements' outer s, or in no orbital, as between the atoms. Most metals' empty p shells aren't projected on, so their neighbours' counts and shares take in part of that weight.", "The empty d shell of Ba is projected on for the shares, and not for the counts.", "The d shell of Ba is wide enough to take in part of the neighbours' states, so its weight in the filled states can be too high.", "These states are calculated without spin–orbit coupling, which would split Ba 5p and Po 6p, and could mix or swap the make-up of the band edges.", "The remaining notes are on the crystal's structure and ground state.", "Nearly all the compounds of Po from which the hull is built are copies of like elements' compounds, so a missing competing phase is likelier than usual.", "A non-collinear magnetic order, of which none was calculated, may be lower.", "The ground state's two gaps alone don't show whether spin–orbit coupling has inverted the bands.", "Without spin–orbit coupling, the gap in r²SCAN+U of a compound of Pb, Bi or Po can be far wider than the real one, as it is in PbTe and Bi₂Te₃.", "With spin–orbit coupling a gap in r²SCAN+U is usually too narrow, unless the bands are inverted, so it needn't be nearer the real one than the gap without.", "r²SCAN+U can choose the wrong magnetic order, or give one to a crystal that really has none."], "caution": "The crystal's structure or ground state is in some doubt; see the notes after the results.", "values": {"filled_shells": {"Ba 5p": {"electrons_per_atom": 5.9, "centre_eV": -11.41, "lower_mark_eV": -11.7, "upper_mark_eV": -10.5}, "Mn 3d": {"electrons_per_atom": 4.8, "centre_eV": -4.2, "lower_mark_eV": -5.7, "upper_mark_eV": -1.6}, "Po 6p": {"electrons_per_atom": 1.6, "centre_eV": -5.64, "lower_mark_eV": -6.6, "upper_mark_eV": -2.8}, "O 2p": {"electrons_per_atom": 5.1, "centre_eV": -2.76, "lower_mark_eV": -5.7, "upper_mark_eV": -1.3}}, "shares_within_0.3_eV_of_the_valence_band_top_percent": {"O 2p": 74, "Mn 3d": 4, "Po 6p": 1, "the rest": 21}, "shares_within_0.3_eV_of_the_conduction_band_bottom_percent": {"Mn 3d": 47, "O 2p": 32, "Po 6p": 11, "the rest": 10}, "shares_of_the_highest_filled_state_percent": {"O 2p": 78, "the rest": 22}, "shares_of_the_lowest_empty_state_percent": {"Mn 3d": 50, "O 2p": 29, "Po 6p": 12, "the rest": 9}}, "structure": {"cell": {"a": 8.278}, "sites": [["Ba", "8c", 0.25, 0.25, 0.25], ["Mn", "4a", 0, 0, 0], ["Po", "4b", 0.5, 0.5, 0.5], ["O", "24e", 0.2351, 0, 0]], "relaxed_in": "r²SCAN+U (U = 1.7 eV on Mn)", "starting_structure": "a guess, made by putting other elements into another crystal's structure, with its cell estimated from like compounds, by learned potentials and a fit to DFT's volumes"}, "ground_state": {"method": "r²SCAN+U", "program": "our DFT code", "energy_above_hull_meV_per_atom": 26, "magnetic_order": "antiferromagnetic"}, "notes_on_the_results": {"notes": ["The highest energy at which Ba 5p holds most of the states is −11.17 eV, and the next band begins 4.45 eV above that.", "The remaining notes are on the crystal's structure and ground state.", "In rougher runs, whose k-points may differ, another magnetic order lies only 0.6 meV per Mn below the one that is given, and has a gap in r²SCAN+U that is about 0.5 eV wider."]}, "run_times": {"this_property": ["Our DFT code, r²SCAN+U single point with density of states, 2 runs (20 atoms, 100 k-points, 700-point k-mesh for the density of states, spin-polarised): 87 to 90 s each on 16 vCPUs (Intel Xeon).", "Of these, the runs added for the analysis of the shells (methods run: r²SCAN+U) used 24 vCPU-minutes.", "Of these, the runs added for the analysis of the band edges (methods run: r²SCAN+U) used 23 vCPU-minutes.", "A calculation may also rest on runs that weren't added for it."]}}